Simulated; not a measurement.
{"formula": "Mg2InTi3S8", "space_group": "R-3m", "property": "magnetic ground state among collinear orders", "method": {"name": "r²SCAN", "program": "dft", "known_error": "On metals with no moment on V to Ni or in an f shell in our tests, it told rightly whether a magnet has a net moment or is an antiferromagnet in 4 of 7, gave moments to 7 of 18 that have no magnetic order, and made weak magnets' moments several times too large. Its competing phases and elements may have used any of our builds. Put on one zero, their energies agreed within 0.13 meV per atom in nine of ten, but about one magnetic run in fifty ended in another state."}, "notes": ["The moments are spins alone, and a site's is that within a sphere whose radius is about 0.4 of its atom's shortest bond.", "r²SCAN can give a metal moments that are too large, or that the real one lacks, and can choose the wrong order."], "caution": "Some of these results are doubtful; see the notes after them.", "structure": {"cell": {"a": 7.337, "c": 18.586}, "sites": [["Mg", "6c", 0, 0, 0.373], ["In", "3a", 0, 0, 0], ["Ti", "9d", 0.5, 0, 0.5], ["S", "6c", 0, 0, 0.2407], ["S", "18h", 0.1577, 0.8423, 0.0907]], "relaxed_in": "r²SCAN", "starting_structure": "a calculated one from the Materials Project"}, "values": {"magnetic_order": "antiferromagnetic", "kind_of_order_is_decided_in_this_method": false, "net_moment_μB_per_formula_unit": 0.0, "site_moments_μB": {"Ti": [0.77, -0.77, 0.62, -0.62]}, "list_of_orders": [{"order": "spins opposed in none of the Ti–Ti pairs at 3.67 Å, none at 6.36 Å and all at 6.53 Å", "energy_meV_per_magnetic_atom": -1.0}, {"order": "parallel spins", "energy_meV_per_magnetic_atom": 0}, {"order": "spins opposed in 2/3 of the Ti–Ti pairs at 3.67 Å, 1/3 at 6.36 Å and 2/3 at 6.53 Å", "energy_meV_per_magnetic_atom": 4.4}, {"order": "the ground state's order (spins opposed in 2/3 of the Ti–Ti pairs at 3.67 Å, 2/3 at 6.36 Å and 1/3 at 6.53 Å)", "energy_meV_per_magnetic_atom": 4.8}]}, "ground_state": {"method": "r²SCAN", "program": "dft", "energy_above_hull_meV_per_atom": 70}, "notes_on_the_results": {"notes": ["By their coarse meshes of k-points, the list's energies can be several meV off.", "The magnetic order is undecided, since the lowest states are too close to rank with confidence. One of them has a net moment of 3.0 μB per formula unit, and the values are for another. Spins are opposed in 2/3 of the Ti–Ti pairs at 3.67 Å.", "This is the lowest state found from eight collinear starts. The list's distances and energies, per Ti, are from rougher runs with fewer k-points, on the structure relaxed from parallel spins. With the two compared states relaxed and with the full k-points, this state lies 2.0 meV per Ti below parallel spins. The order that is lowest in the list ends 0.7 meV per Ti above this one. The list leaves out further states, from +4.9 up.", "In its magnetic order, a distortion strains the crystal by up to 0.6% and shifts atoms by up to 0.06 Å, which is averaged out in the structure that is given. Before that averaging, 2/3 of Ti has 6 S (2 at 2.49, 2 at 2.51 and 2 at 2.53 Å) and 1/3 has 6 S (4 at 2.50 and 2 at 2.51 Å).", "The ground state's bands, in r²SCAN, touch or overlap only slightly, and that functional can close a real gap."]}}